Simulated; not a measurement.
{"formula": "K2GeBr4", "space_group": "Fdd2", "property": "effective masses", "method": {"name": "r²SCAN+rVV10 without spin–orbit coupling or phonons, as the bare bands' conductivity masses, averaged over each edge's carriers at 300 K", "program": "The DFT code and BoltzTraP2 26.3.1", "known_error": "We have no test on bands as narrow as its holes', whose masses depend strongly on the functional, and whose real carriers often hop as small polarons, while in our tests the electrons' masses of 12 semiconductors were 8% off HSE06's."}, "notes": ["A carrier's mass is the harmonic mean over directions.", "The distance to the next band is the least at one k-point, among the states within 0.1 eV of the edge.", "Coordinates of k are in the reciprocal axes of the conventional cell.", "The remaining notes are on the crystal's structure and ground state.", "The gap of a halide in r²SCAN+rVV10 is typically 25 to 35% too narrow, by our tests."], "caution": "The crystal's structure or ground state is in some doubt; see the notes after the results.", "structure": {"cell": {"a": 14.421, "b": 12.462, "c": 10.461}, "sites": [["K", "16b", 0.0373, 0.193, 0], ["Ge", "8a", 0, 0, 0.3018], ["Br", "16b", 0.1053, 0.2004, 0.2942], ["Br", "16b", 0.1186, 0.4294, 0.9552]], "relaxed_in": "r²SCAN+rVV10", "starting_structure": "a calculated one from the Alexandria database"}, "values": {"electron_mass_mₑ": 1.8, "electron_masses_by_direction_mₑ": {"along a": 1.4, "along b": 1.8, "along c": 2.7}, "electron_density_of_states_mass_mₑ": 2.6, "effective_density_of_conduction_states_at_300_K_per_cm3": 1e+20, "conduction_bottom_at": "near k = (0.73, 0, 0)", "distance_to_the_next_conduction_band_eV": 0.0, "hole_mass_mₑ": 9.2, "hole_masses_by_direction_mₑ": {"along a": 8.8, "along b": 9.0, "along c": 10}, "hole_density_of_states_mass_mₑ": 13, "effective_density_of_valence_states_at_300_K_per_cm3": 1.1e+21, "valence_top_at": "near k = (0, 0, 0.57)", "distance_to_the_next_valence_band_eV": 0.04}, "ground_state": {"method": "r²SCAN+rVV10", "program": "dft", "energy_above_hull_meV_per_atom": 41, "magnetic_order": "none"}, "notes_on_the_results": {"notes": ["The remaining notes are on the crystal's structure and ground state.", "The crystal's relaxation moved far from the starting structure."]}, "run_times": {"this_property": ["r²SCAN+rVV10 single point with band energies, 6 runs (14 atoms, 3×3×3 k-mesh): from 7 s (bands at 27 k-points) to 56 s (bands at 320 k-points) on 16 vCPUs, summing to 3.1 min.", "r²SCAN+rVV10 single point with band energies (14 atoms, 3×3×3 k-mesh, bands at 2 k-points): 11 s on 4 vCPUs (Intel Xeon).", "BoltzTraP2, band interpolation and Boltzmann transport (14 atoms, 4 bands, 567 irreducible k-points): 9 s on 4 vCPUs (AMD EPYC).", "Together these used 51 vCPU-minutes."]}}